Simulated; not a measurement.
{"formula": "Cu2Mn(PO4)2", "space_group": "P1", "property": "refractive index and optical absorption", "method": {"name": "r²SCAN+U by independent particles, moved to HSE06's gap, without excitons, local fields, phonons or spin–orbit coupling", "program": "dft", "known_error": "We have no test on magnets, and in our tests on 54 other crystals with direct gaps over 1.2 eV, it missed the refractive index measured below the gap by 3% on average."}, "notes": ["The onsets share the error of HSE06's gap. In our tests on 44 magnetic insulators of 3d metals, HSE06 missed the measured gap, mostly an edge of absorption, by 0.7 eV on average, and was usually too wide.", "The remaining notes are on the crystal's structure and ground state.", "r²SCAN binds monovalent Cu in oxides too weakly against divalent Cu and the metal, by about 0.1 eV for each Cu atom in our test against measurement. So it makes Cu₂O unstable against CuO and Cu, though the real one is stable.", "r²SCAN+U can choose the wrong magnetic order, or give one to a crystal that really has none."], "caution": "Some of these results are doubtful; see the notes after them.", "structure": {"cell": {"a": 4.819, "b": 5.415, "c": 6.353, "alpha": 73.41, "beta": 86.9, "gamma": 68.97}, "sites": [["Cu", "1a", 0, 0, 0], ["Cu", "1a", 0.2627, 0.2326, 0.3155], ["Mn", "1a", 0.558, 0.4954, 0.6259], ["P", "1a", 0.6332, 0.5569, 0.0986], ["P", "1a", 0.906, 0.8867, 0.5352], ["O", "1a", 0.0396, 1.0012, 0.314], ["O", "1a", 0.0947, 0.5886, 0.6459], ["O", "1a", 0.4245, 0.8414, 0.9714], ["O", "1a", 0.5009, 0.4475, 0.3187], ["O", "1a", 0.59, 0.8971, 0.4824], ["O", "1a", 0.6617, 0.3508, 0.9629], ["O", "1a", 0.8924, 0.076, 0.6811], ["O", "1a", 0.9383, 0.565, 0.1483]], "relaxed_in": "r²SCAN+U (U = 1.7 eV on Mn)", "starting_structure": "a guess, made by putting other elements into another crystal's structure, and relaxing or resizing it with learned potentials"}, "values": {"refractive_index_at_long_wavelengths": 1.86, "electronic_permittivity": 3.47, "refractive_index_at_589_nm": 1.97, "refractive_index_at_589_nm_by_polarisation": {"at 48° from c": 1.82, "at 24° from b": 1.89, "at 47° from a": 2.18}, "birefringence_at_long_wavelengths": 0.225, "birefringence_at_589_nm": 0.361, "abbe_number": 5.9, "onset_of_direct_absorption_at_1_per_μm_eV": 2.79, "onset_above_band_gap_eV": 0.03, "onset_of_direct_absorption_at_10_per_μm_eV": 2.8, "direct_absorption_at_589_nm_per_μm": 0, "efficiency_of_an_ideal_solar_cell_0.5_μm_thick_by_direct_absorption_percent": 6.5}, "ground_state": {"method": "r²SCAN+U", "program": "dft", "energy_above_hull_meV_per_atom": 6, "magnetic_order": "antiferromagnetic"}, "notes_on_the_results": {"notes": ["Every transition is moved up by 1.72 eV, which makes the least direct gap 2.79 eV, as in HSE06. The band gap in HSE06 is 2.76 eV, and without phonons nothing is absorbed between the two.", "The transition across r²SCAN+U's least direct gap is weak: its Kane energy 2|p|²/m is 0.04 eV, as a mean over polarisations. No transition at that point up to 3.0 eV higher has a mean Kane energy of 1 eV. But absorption is strong just above that gap, so the transition across the least direct gap doesn't describe the edge.", "The polarisations' onsets lie close together: their spread, from where one reaches 1 per μm to where all do, is 0.04 eV.", "Up to 10 eV, the mean ε₂, smoothed, has peaks of 1.7 at 2.9 eV, 1.9 at 3.2 eV, 1.6 at 3.7 eV and 0.82 at 5.7 eV.", "Sunlight (AM1.5G) offers 3.4 mA/cm² above the band gap of 2.76 eV, of which a film 500 nm thick on a mirror, with no reflection at its front, absorbs 2.9. With only the radiative loss of a perfect absorber with that gap, a film's efficiency would be 6.5%. That is as uncertain as the absorption near the edge.", "The shift exceeds the gap that it corrects, so the strength of the absorption near the edge is uncertain. Where that absorption is strong, the index is uncertain too, even at long wavelengths. In a magnet one shift for all transitions is crude, and those within an ion's own shell, which colour many such crystals, are missing.", "The remaining notes are on the crystal's structure and ground state.", "The crystal has moments on Cu, which has no U, and in our tests on such compounds the gap in r²SCAN+U was typically a third of HSE06's."]}, "run_times": {"this_property": ["HSE06 single point with band energies (26 atoms, 30 k-points, bands at 9 k-points, spin-polarised): 2.5 min on 16 vCPUs (AMD EPYC).", "r²SCAN+U single point with independent-particle optics, 2 runs (26 atoms, 160 k-points, spin-polarised): 2.1 min (1 k-point for the optics, 43 empty bands) and 36 min (79 empty bands) on 16 vCPUs (AMD EPYC).", "Together these used 11 vCPU-hours."]}}